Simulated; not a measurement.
{"formula": "MnSbO2At", "space_group": "P2_1/m", "property": "electric field gradients and quadrupole couplings", "method": {"name": "r²SCAN+rVV10", "program": "dft", "known_error": "In our tests on 74 crystals, none a known magnet or with a U, 83 quadrupole couplings lay typically 10% from the measured ones, but small ones can be far off, and in four salts with nearly degenerate d orbitals Fe's Mössbauer splittings were mostly 1.6 to 3 times too large."}, "notes": ["The gradients are for atoms at rest. Vzz is the tensor's principal value of largest size. A coupling is the size of eQVzz/h, for the isotope's tabulated quadrupole moment Q (Stone, IAEA, INDC(NDS)-0833, 2021). A site's number counts its element's sites in the structure's order.", "Spin–orbit coupling is left out, which can move the gradients at and beside Sb and At. In our tests it moved some heavy elements' by next to nothing, and Bi's in Bi₂Se₃ by over half.", "We haven't compared a gradient at At with measurement, so the known error doesn't cover it.", "The gradients are those of the magnetic state, whose order, uneven filling of the orbitals or slight distortion can give a site a gradient or an asymmetry that the structure's symmetry forbids. Where it makes a site's atoms differ, the largest is given. An NQR line leaves out the hyperfine field of that order, which would split it.", "The remaining notes are on the crystal's structure and ground state.", "Nearly all the compounds of At from which the hull is built are copies of like elements' compounds, so a missing competing phase is likelier than usual.", "Spin–orbit coupling, left out unless a result names it, is strong in At. In our r²SCAN tests it raised four astatides' formation energies by 0.2 eV per At atom, lowered KAtF₄'s by as much, and narrowed the astatides' gaps by up to 0.9 eV.", "Without a U, the gap in r²SCAN+rVV10 of a compound with moments on an open d shell can be several times too narrow.", "With spin–orbit coupling a gap in r²SCAN+rVV10 is usually too narrow, so it needn't be nearer the real one than the gap without.", "r²SCAN+rVV10 can choose the wrong magnetic order, or give one to a crystal that really has none."], "caution": "The crystal's structure or ground state is in some doubt; see the notes after the results.", "structure": {"cell": {"a": 7.191, "b": 4.099, "c": 7.353, "beta": 92.3}, "sites": [["Mn", "2e", 0.132, 0.25, 0.0885], ["Sb", "2e", 0.6183, 0.25, 0.1595], ["O", "2e", 0.4021, 0.25, 0.9558], ["O", "2e", 0.8502, 0.25, 0.0096], ["At", "2e", 0.236, 0.25, 0.4513]], "relaxed_in": "r²SCAN+rVV10", "starting_structure": "a guess, made by putting other elements into another crystal's structure, with its cell estimated from like compounds, by learned potentials and a fit to DFT's volumes"}, "values": {"sites": {"Mn": {"Vzz_1e21_V_per_m2": 3.15, "asymmetry": 0.4, "isotope": "55Mn", "quadrupole_coupling_size_MHz": 25.1, "highest_NQR_line_MHz": 7.32}, "Sb": {"Vzz_1e21_V_per_m2": -25.8, "asymmetry": 0.53, "Vzz_axis": "at 42° to its shortest bond (to O)", "isotope": "121Sb", "quadrupole_coupling_size_MHz": 338, "highest_NQR_line_MHz": 96.7}, "O1": {"Vzz_1e21_V_per_m2": -4.21, "asymmetry": 0.54, "isotope": "17O", "quadrupole_coupling_size_MHz": 2.61, "highest_NQR_line_MHz": 0.744}, "O2": {"Vzz_1e21_V_per_m2": 5.34, "asymmetry": 0.43, "isotope": "17O", "quadrupole_coupling_size_MHz": 3.31, "highest_NQR_line_MHz": 0.96}, "At": {"Vzz_1e21_V_per_m2": 65.8, "asymmetry": 0.41}}}, "ground_state": {"method": "r²SCAN+rVV10", "program": "dft", "energy_above_hull_meV_per_atom": 97, "magnetic_order": "antiferromagnetic"}, "notes_on_the_results": {"notes": ["By Löwdin's projections, Sb's p orbital along the axis of Vzz holds 0.78 electrons, and the two across it 0.57 each on average. These counts move charge from anions to cations, so they compare only between sites with like neighbours, and to about 0.03 electron. In our tests such counts followed large changes of a gradient, but not always those of about 10%.", "The remaining notes are on the crystal's structure and ground state.", "In its magnetic order, a distortion strains the crystal by up to 0.4% and shifts atoms by up to 0.03 Å, which is averaged out in the structure that is given.", "The ground state's band edges weren't searched for again with spin–orbit coupling, so its gap with that may be too wide."]}, "run_times": {"this_property": ["r²SCAN+rVV10 single point with electric field gradients (20 atoms, 120 k-points, spin-polarised): 74 s on 16 vCPUs (Intel Xeon).", "r²SCAN+rVV10 single point (20 atoms, 120 k-points, spin-polarised): 81 s on 16 vCPUs (Intel Xeon).", "Together these used 41 vCPU-minutes."]}}